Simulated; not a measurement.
{"formula": "LiAlSiO4·H2O", "space_group": "Pna2_1", "property": "a calculation that gave no result", "of": {"calculation": "Bader's analysis"}, "method": {"name": "Bader's analysis, for the crystal as relaxed in r²SCAN", "program": "dft"}, "notes": ["The remaining notes are on the crystal's structure and ground state.", "The gap in r²SCAN is typically 20 to 30% too narrow, by our tests."], "structure": {"cell": {"a": 10.465, "b": 8.122, "c": 4.962}, "sites": [["Li", "4a", 0.1907, 0.1857, 0], ["Al", "4a", 0.1549, 0.5852, 0.0061], ["H", "4a", -0.019, 0.0471, 0.123], ["H", "4a", 0.0255, 0.8307, 0.3732], ["Si", "4a", 0.1441, 0.3751, 0.5072], ["O", "4a", 0.0042, 0.6662, 0.069], ["O", "4a", 0.0233, 0.0816, 0.9578], ["O", "4a", 0.1724, 0.3989, 0.1866], ["O", "4a", 0.184, 0.5447, 0.6639], ["O", "4a", 0.2305, 0.2245, 0.6222]], "relaxed_in": "r²SCAN", "starting_structure": "a measured one from the Crystallography Open Database"}, "ground_state": {"method": "r²SCAN", "program": "dft", "energy_above_hull_meV_per_atom": 5, "magnetic_order": "none"}, "notes_on_the_results": {"notes": ["The DFT code has no result, since this run didn't finish."]}, "run_times": {"this_calculation": ["r²SCAN single point with Bader charges, stopped by an error, 3 runs (40 atoms, 96 k-points): 6.6 to 7.2 min each on 16 vCPUs (AMD EPYC), summing to 21 min."]}}